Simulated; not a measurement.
{"formula": "C6H2O2Br4", "space_group": "P2_1/c", "property": "band gap", "method": {"name": "HSE06, without phonons or spin–orbit coupling, but for the values that name the coupling", "program": "dft", "known_error": ""}, "notes": ["Coordinates of k are in the reciprocal axes of the conventional cell."], "values": {"band_gap_eV": 3.65, "gap_type": "indirect", "valence_top_at": "zone-boundary point k = (0.5, 0.5, 0)", "conduction_bottom_at": "Γ", "least_direct_gap_eV": 3.85, "least_direct_gap_at": "zone-boundary point k = (0.5, 0.5, 0)", "band_gap_with_spin_orbit_eV": 3.65}, "structure": {"cell": {"a": 8.774, "b": 4.702, "c": 13.445, "beta": 126.94}, "sites": [["C", "4e", 0.067, 0.1877, 0.0978], ["C", "4e", 0.1281, 0.6511, 0.4926], ["C", "4e", 0.1984, 0.0364, 0.0918], ["H", "4e", 0.4231, 0.2224, 0.2318], ["O", "4e", 0.3887, 0.0572, 0.1781], ["Br", "4e", 0.1636, 0.0644, 0.7334], ["Br", "4e", 0.3062, 0.6423, 0.9863]], "relaxed_in": "r²SCAN+rVV10", "starting_structure": "a measured one from the Crystallography Open Database"}, "ground_state": {"method": "r²SCAN+rVV10", "program": "dft", "energy_above_hull_meV_per_atom": 221, "band_gap_eV": 2.79, "magnetic_order": "none"}, "notes_on_the_results": {"notes": ["Spin–orbit coupling doesn't change the gap in r²SCAN on this structure, and so is taken not to change HSE06's."]}, "run_times": {"this_property": ["HSE06 single point with band energies (28 atoms, 30 k-points, bands at 6 k-points): 26 s on 16 vCPUs (AMD EPYC).", "r²SCAN single point (28 atoms, 24 k-points): 9 s on 4 vCPUs (AMD EPYC).", "r²SCAN single point (28 atoms, 96 k-points): 10 s on 16 vCPUs (AMD EPYC).", "r²SCAN single point with band energies, 2 runs (28 atoms, 24 k-points): 9 s (bands at 58 k-points) and 9 s (bands at 41 k-points) on 16 vCPUs (AMD EPYC).", "r²SCAN+SOC single point with band energies (28 atoms, 24 k-points, with a search for the band edges over many further k-points): 10 s on 16 vCPUs (AMD EPYC).", "Together these used 18 vCPU-minutes.", "Of these, the runs added for a study of the band edges with spin–orbit coupling (methods run: r²SCAN, r²SCAN+SOC) used 11 vCPU-minutes.", "A calculation may also rest on runs that weren't added for it."]}}